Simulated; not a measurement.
{"formula": "MgHF", "space_group": "Pmn2_1", "property": "refractive index and optical absorption", "method": {"name": "r²SCAN by independent particles, moved to HSE06's gap, without excitons, local fields, phonons or spin–orbit coupling", "program": "dft", "known_error": "In our tests on 54 crystals with direct gaps over 1.2 eV, it missed the refractive index measured below the gap by 3% on average, while Abbe numbers were about a quarter too high, and absorption near the edge was often only half the measured."}, "notes": ["The onsets rest on HSE06's gap, which is too narrow in such halides, and leave out excitons, which lower a real edge and so take back part of that error. In our tests on five, that gap lay from 1.5 eV under the measured edge of absorption to 0.3 above it.", "Coordinates of k are in the reciprocal axes of the conventional cell.", "The remaining notes are on the crystal's structure and ground state.", "The gap in r²SCAN is typically 20 to 30% too narrow, by our tests."], "values": {"refractive_index_at_long_wavelengths": 1.56, "electronic_permittivity": 2.43, "refractive_index_at_589_nm": 1.58, "refractive_index_at_589_nm_by_polarisation": {"along a": 1.62, "along b": 1.53, "along c": 1.59}, "birefringence_at_long_wavelengths": 0.079, "birefringence_at_589_nm": 0.088, "abbe_number": 43, "onset_of_direct_absorption_at_1_per_μm_eV": 6.72, "onset_above_band_gap_eV": 0.67, "onset_of_direct_absorption_at_10_per_μm_eV": 6.94, "direct_absorption_at_589_nm_per_μm": 0, "efficiency_of_an_ideal_solar_cell_0.5_μm_thick_by_direct_absorption_percent": 0.0}, "structure": {"cell": {"a": 3.024, "b": 4.581, "c": 4.563}, "sites": [["Mg", "2a", 0, 0.2424, 0], ["H", "2a", 0, 0.9484, 0.3067], ["F", "2a", 0, 0.5533, 0.6973]], "relaxed_in": "r²SCAN", "starting_structure": "a calculated one from the Alexandria database"}, "ground_state": {"method": "r²SCAN", "program": "dft", "energy_above_hull_meV_per_atom": 20, "magnetic_order": "none"}, "notes_on_the_results": {"notes": ["Every transition is moved up by 0.73 eV, which makes the least direct gap 6.38 eV, as in HSE06. The band gap in HSE06 is 6.05 eV, and without phonons nothing is absorbed between the two.", "The transition across r²SCAN's least direct gap, at the zone-boundary point k = (0, 0.5, 0), is weak: its Kane energy 2|p|²/m is 0.07 eV, as a mean over polarisations (0.00 along a, 0.00 along b and 0.22 along c). The first transition at that point whose mean Kane energy is 1 eV or more lies 1.55 eV higher.", "Direct absorption that is under 1 per μm, but can still matter in a thick piece, begins at the least direct gap of 6.38 eV.", "Some polarisation reaches 1 per μm at 6.50 eV, and at 6.96 eV all of them do, a spread of 0.46 eV. By axis, it is first reached at 6.86 eV along a, 6.96 eV along b and 6.50 eV along c.", "Up to 13 eV, the mean ε₂, smoothed by 0.1 eV, has peaks of 4.4 at 8.3 eV and 3.7 at 12.0 eV."]}, "run_times": {"this_property": ["HSE06 single point with band energies (6 atoms, 72 k-points, bands at 5 k-points): 4 s on 16 vCPUs (AMD EPYC).", "r²SCAN single point with independent-particle optics (6 atoms, 250 k-points, 35 bands, k·p interpolation between the k-points): 14 s on 4 vCPUs (Intel Xeon).", "r²SCAN single point with independent-particle optics (6 atoms, 250 k-points, 1 k-point for the optics, 12 empty bands): 5 s on 4 vCPUs (Intel Xeon).", "Together these used 2.3 vCPU-minutes."]}}